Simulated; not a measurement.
{"formula": "ZnIn5Te8", "space_group": "C2", "property": "relaxed structure and formation energy", "method": {"name": "r²SCAN+rVV10", "program": "dft"}, "notes": ["A learned potential took the relaxation's first steps, and DFT finished it. No distortion of lower symmetry was looked for, except any that an order of spins or orbitals brings, so the crystal may be unstable against one.", "The values with spin–orbit coupling rest on a further run, with no atom moved. All the others leave it out.", "The hull is built from a list of measured and predicted phases of these elements, in the same method. Most of those were relaxed by a learned potential and then loosely by DFT, which in a few left the potential's cell as it was.", "The states at the Fermi level are averaged over about 0.1 eV.", "A label such as In1 counts that element's sites, in the structure's order.", "The formation energy is relative to hcp Zn, fcc In and trigonal Te.", "Our list of phases has no other structure of this formula, so none was compared."], "values": {"formation_energy_eV_per_atom": -0.398, "energy_above_hull_meV_per_atom": 52, "cohesive_energy_eV_per_atom": 2.89, "band_gap_eV": 0.0, "states_at_fermi_level_per_eV_per_atom": 0.4, "unenhanced_sommerfeld_coefficient_mJ_per_K2_per_mol_of_atoms": 0.93, "density_g_per_cm3": 5.64, "volume_Å3_per_atom": 34.94, "magnetic_order": "none", "formation_energy_with_spin_orbit_eV_per_atom": -0.393, "band_gap_with_spin_orbit_eV": 0.0, "states_at_fermi_level_with_spin_orbit_per_eV_per_atom": 0.38, "dimensions_of_bonding": 3, "is_polar": true, "nearest_neighbours_Å": {"Zn–Te": 2.66, "In–Te": 2.81}, "neighbours": {"Zn": "4 Te at 2.66 Å [ZnTe₄ tetrahedron, angles 103 to 113°]", "In1, In2 and In3": "4 Te at 2.84 to 2.86 Å [InTe₄ tetrahedron, angles 101 to 113°]", "In4": "4 Te (2 at 2.81, 1 at 2.83 and 1 at 2.84 Å) [InTe₄ tetrahedron, angles 102 to 120°]", "Te1 and Te3": "1 Zn at 2.66 Å and 2 In at 2.81 to 2.85 Å", "Te2 and Te4": "3 In at 2.83 to 2.86 Å"}, "lowest_mixture_of_other_formulas": [{"formula": "ZnIn2Te4", "space_group": "I-4", "share_of_atoms": 0.5, "formation_energy_eV_per_atom": -0.473, "structure_is_from": "the Materials Project"}, {"formula": "In7Te10", "space_group": "R32", "share_of_atoms": 0.405, "formation_energy_eV_per_atom": -0.424, "structure_is_from": "the Materials Project"}, {"formula": "InTe", "space_group": "R3m", "share_of_atoms": 0.095, "formation_energy_eV_per_atom": -0.439, "structure_is_by_analogy": true}], "energy_above_that_mixture_meV_per_atom": 52}, "structure": {"cell": {"a": 8.855, "b": 12.495, "c": 8.842, "beta": 90.06}, "sites": [["Zn", "2a", 0, 0, 0], ["In", "2a", 0, 0.4956, 0], ["In", "2b", 0, 0.0039, 0.5], ["In", "2b", 0, 0.4989, 0.5], ["In", "4c", 0.2495, 0.2492, 0.758], ["Te", "4c", 0.0219, 0.1321, 0.2347], ["Te", "4c", 0.0298, 0.6404, 0.7515], ["Te", "4c", 0.2348, 0.8687, 0.9734], ["Te", "4c", 0.248, 0.8578, 0.5237]], "relaxed_in": "r²SCAN+rVV10", "before_relaxation": {"source": "a guess, made by putting other elements into another crystal's structure, and relaxing or resizing it with learned potentials", "space_group": "C2", "cell": {"a": 8.92, "b": 12.643, "c": 8.917, "beta": 90.11}, "sites": [["Zn", "2a", 0, 0, 0], ["In", "2a", 0, 0.4948, 0], ["In", "2b", 0, 0.0043, 0.5], ["In", "2b", 0, 0.4989, 0.5], ["In", "4c", 0.2448, 0.2494, 0.7549], ["Te", "4c", 0.0219, 0.1289, 0.2384], ["Te", "4c", 0.022, 0.6354, 0.7513], ["Te", "4c", 0.2381, 0.8707, 0.9797], ["Te", "4c", 0.2487, 0.8627, 0.5228]]}}, "notes_on_the_results": {"notes": ["Through its 4 Te, Zn shares corners with 8 In. Through their 4 Te, In1, In2 and In4 each share corners with 2 Zn and 6 In (In–Te–In 101 to 104°). Through its 4 Te, In3 shares corners with 8 In (In–Te–In 101 to 103°).", "The relaxed crystal is itself among the listed phases, one built by analogy with a form of CuIn₅Te₈.", "No lower state came from starting with parallel spins.", "Its Fermi level lies about 0.8 eV above a gap of about 1.0 eV, with 1 electron between them for every 14 atoms."], "on_the_method": {"known_error": "On compounds with a large volume per atom in our tests, it missed measured formation enthalpies by 0.06 eV per atom and volumes by 1.7% on average. Its competing phases and elements may have used any of our builds. Put on one zero, their energies agreed within 0.13 meV per atom in nine of ten, but about one magnetic run in fifty ended in another state."}}, "run_times": {"relaxation_and_ground_state": ["The learned potential PET-MAD, first guess at the structure, which DFT may not use (14 atoms): 12 s on 4 vCPUs (AMD EPYC).", "r²SCAN+rVV10 single point, 5 runs (14 atoms): from 9 s (64 k-points, light settings) to 39 s (192 k-points) on 16 vCPUs (AMD EPYC), summing to 95 s.", "r²SCAN+rVV10 relaxation, 2 runs (14 atoms): 50 s (72 k-points, 10 steps) and 73 s (192 k-points, 7 steps) on 16 vCPUs (AMD EPYC).", "r²SCAN+rVV10 single point with band energies (14 atoms, 5×5×5 k-mesh, bands at 146 k-points): 53 s on 16 vCPUs (AMD EPYC).", "r²SCAN+rVV10 single point with density of states (14 atoms, 45 k-points, 360-point k-mesh for the density of states): 23 s on 16 vCPUs (AMD EPYC).", "r²SCAN+rVV10+SOC single point with density of states (14 atoms, 45 k-points, 360-point k-mesh for the density of states): 86 s on 16 vCPUs (AMD EPYC).", "Together these used 1.7 vCPU-hours."]}}